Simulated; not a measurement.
{"formula": "BaLa2Te4", "space_group": "Pnma", "property": "refractive index and optical absorption", "method": {"name": "r²SCAN+rVV10 by independent particles, moved to HSE06's gap, without excitons, local fields, phonons or spin–orbit coupling", "program": "dft", "known_error": "In our tests on 54 crystals with direct gaps over 1.2 eV, it missed the refractive index measured below the gap by 3% on average, while Abbe numbers were about a quarter too high, and absorption near the edge was often only half the measured."}, "notes": ["If p, d or f levels of Te form a band edge, spin–orbit coupling mixes them, which can brighten a weak or forbidden transition, though not one that parity forbids, and can shrink the spread between polarisations. r²SCAN+rVV10 misplaces the f levels of La, so the transitions from or to them are unreliable.", "The onsets share the error of HSE06's gap. In our tests on 150 semiconductors to which it gave 1 to 4 eV, HSE06 missed the measured gap by 0.3 eV on average, and was up to about 1 eV too narrow in ionic ones.", "The remaining notes are on the crystal's structure and ground state.", "Without spin–orbit coupling, a narrow gap in r²SCAN+rVV10 of a compound of Sb, Te, Hg or Tl can be too wide as well as too narrow.", "With spin–orbit coupling a gap in r²SCAN+rVV10 is usually too narrow, so it needn't be nearer the real one than the gap without."], "caution": "Some of these results are doubtful; see the notes after them.", "values": {"refractive_index_at_long_wavelengths": 2.78, "electronic_permittivity": 7.74, "refractive_index_at_589_nm": 3.31, "refractive_index_at_589_nm_by_polarisation": {"along a": 3.4, "along b": 3.25, "along c": 3.29}, "birefringence_at_long_wavelengths": 0.024, "birefringence_at_589_nm": 0.147, "abbe_number": null, "onset_of_direct_absorption_at_1_per_μm_eV": 2.05, "onset_above_band_gap_eV": 0.64, "onset_of_direct_absorption_at_10_per_μm_eV": 2.48, "direct_absorption_at_589_nm_per_μm": 1.7, "efficiency_of_an_ideal_solar_cell_0.5_μm_thick_by_direct_absorption_percent": 15.1}, "structure": {"cell": {"a": 13.236, "b": 4.723, "c": 16.795}, "sites": [["Ba", "4c", 0.2355, 0.25, 0.1588], ["La", "4c", 0.3922, 0.25, 0.4013], ["La", "4c", 0.4392, 0.25, 0.894], ["Te", "4c", 0.1558, 0.25, 0.5104], ["Te", "4c", 0.2275, 0.25, 0.8101], ["Te", "4c", 0.4395, 0.25, 0.5879], ["Te", "4c", 0.4949, 0.25, 0.2188]], "relaxed_in": "r²SCAN+rVV10", "starting_structure": "a guess, made by putting other elements into another crystal's structure, and relaxing or resizing it with learned potentials"}, "ground_state": {"method": "r²SCAN+rVV10", "program": "dft", "energy_above_hull_meV_per_atom": 17, "magnetic_order": "none"}, "notes_on_the_results": {"notes": ["Every transition is moved up by 0.26 eV, which makes the least direct gap 1.40 eV, as in HSE06. That is also its band gap.", "The transition across r²SCAN+rVV10's least direct gap, at Γ, is forbidden or nearly so: its Kane energy 2|p|²/m is under 0.01 eV. The first transition at that point whose mean Kane energy is 1 eV or more lies 0.98 eV higher.", "Direct absorption that is under 1 per μm, but can still matter in a thick piece, begins at the least direct gap of 1.40 eV.", "Some polarisation reaches 1 per μm at 1.99 eV, and at 2.21 eV all of them do, a spread of 0.22 eV. By axis, it is first reached at 1.99 eV along a, 2.21 eV along b and 2.04 eV along c.", "Up to 8 eV, the mean ε₂, smoothed, has peaks of 9.8 at 3.4 eV and 10 at 4.8 eV.", "Light of 589 nm lies above the direct gap, so the index there is the real part of a complex one, which we haven't tested and which can change fast with the wavelength. The mean index rises by 0.5061 from 656 to 486 nm, for an Abbe number of 4.6, which doesn't count, since the crystal absorbs at or near those wavelengths.", "Sunlight (AM1.5G) offers 32.7 mA/cm² above the band gap of 1.40 eV, of which a film 500 nm thick on a mirror, with no reflection at its front, absorbs 15.2. With only the radiative loss of a perfect absorber with that gap, a film's efficiency would be 15.1%.", "Spin–orbit coupling, which is left out, narrows the least direct gap by 0.20 eV, and may move the onsets by as much. The absorption at 589 nm could then be much stronger.", "The remaining notes are on the crystal's structure and ground state.", "The crystal lies 17 meV per atom above another structure of this formula, one built by analogy in space group I-42d.", "The ground state's band edges weren't searched for again with spin–orbit coupling, so its gap with that may be too wide."]}, "run_times": {"this_property": ["HSE06 single point with band energies (28 atoms, 6 k-points, bands at 2 k-points): 5.2 min on 32 vCPUs (AMD EPYC).", "r²SCAN+rVV10 single point with independent-particle optics, 2 runs (28 atoms, 20 k-points): 66 s (1 k-point for the optics, 164 empty bands) and 29 min (292 empty bands) on 16 vCPUs (Intel Xeon).", "Together these used 11 vCPU-hours."]}}